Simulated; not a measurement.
{"formula": "Sc4CON2", "space_group": "I4/mmm", "property": "plasma frequency and Fermi velocity", "method": {"name": "r²SCAN", "program": "The DFT code and BoltzTraP2 26.3.1", "known_error": "In our tests on 28 metals, its plasma frequencies missed the measured ones by 13% in the median and were mostly too high, most of all in the magnets Fe and FeSn, at 1.7 and 2.6 times the measured."}, "caution": "Some of these results are doubtful; see the notes after them.", "structure": {"cell": {"a": 4.522, "c": 9.09}, "sites": [["Sc", "4c", 0, 0.5, 0], ["Sc", "4e", 0, 0, 0.2452], ["C", "2a", 0, 0, 0], ["O", "2b", 0, 0, 0.5], ["N", "4d", 0, 0.5, 0.25]], "relaxed_in": "r²SCAN", "starting_structure": "a calculated one from the Alexandria database"}, "values": {"plasma_frequency_eV": null, "rms_fermi_velocity_1e5_m_per_s": null, "resistivity_times_mean_free_path_1e-16_ohm_m2": null}, "ground_state": {"method": "r²SCAN", "program": "dft", "energy_above_hull_meV_per_atom": 5, "magnetic_order": "none"}, "notes_on_the_results": {"notes": ["BoltzTraP2 interpolated the bands from 11220 irreducible k-points. The sums over the Fermi surface are at 300 K, without spin–orbit coupling. The plasma frequency is Drude's, unscreened. All electrons are taken to have one mean free path λ, which isn't calculated. Correlations that make electrons heavier are left out. The figures below failed a check, so they are only a guide, and aren't given as values.", "The plasma frequency is 0.51 eV in the ab plane and 0.68 along c, with a root mean square of 0.58. The root-mean-square velocity is 3.46 × 10⁵ m/s. On their own k-mesh, these sums have 0.012 states per eV and atom at the Fermi level.", "The resistivity times λ is 659 × 10⁻¹⁶ Ω m² in the ab plane and 404 along c, with a harmonic mean of 545.", "With under 0.02 states per eV and atom at the Fermi level the sums are unsure, since the k-meshes may miss or misjudge such small pockets of carriers.", "These figures aren't quite converged: between the two densest k-meshes that were used, the lowest, the middle and the highest plasma frequency differ by 0.02, 0.02 and 0.04 eV, and their root mean square by 5%.", "The remaining notes are on the crystal's structure and ground state.", "The ground state's bands, in r²SCAN, touch or overlap only slightly, and that functional can close a real gap."]}, "run_times": {"this_property": ["r²SCAN single point with band energies, 2 runs (8 atoms, 432 k-points): 9 s (bands at 84 k-points) and 21 s (bands at 210 k-points) on 4 vCPUs (AMD EPYC).", "r²SCAN single point with band energies, 14 runs (8 atoms, 432 k-points): from 7 s (bands at 520 k-points) to 23 s (bands at 2,244 k-points) on 16 vCPUs (AMD EPYC), summing to 3.4 min.", "BoltzTraP2, band interpolation and Boltzmann transport, 4 runs (8 atoms, 5 bands): from 4 s (84 irreducible k-points) to 14 s (1,352 irreducible k-points) on 4 vCPUs (Intel Xeon), summing to 29 s.", "BoltzTraP2, band interpolation and Boltzmann transport, 2 runs (8 atoms, 5 bands): 53 s (3,848 irreducible k-points) and 8.6 min (11,220 irreducible k-points) on 32 vCPUs (AMD EPYC).", "Together these used 6.0 vCPU-hours."]}}